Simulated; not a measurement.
{"formula": "Na3Co5O10", "space_group": "Cm", "property": "electric field gradients and quadrupole couplings", "method": {"name": "r²SCAN+U (U = 2.3 eV on Co)", "program": "dft", "known_error": "In our tests on 74 crystals, none a known magnet or with a U, 83 quadrupole couplings lay typically 10% from the measured ones, but small ones can be far off, and in four salts with nearly degenerate d orbitals Fe's Mössbauer splittings were mostly 1.6 to 3 times too large."}, "notes": ["The gradients are for atoms at rest. Vzz is the tensor's principal value of largest size. A coupling is the size of eQVzz/h, for the isotope's tabulated quadrupole moment Q (Stone, IAEA, INDC(NDS)-0833, 2021). A site's number counts its element's sites in the structure's order.", "The gradients are those of the magnetic state, whose order, uneven filling of the orbitals or slight distortion can give a site a gradient or an asymmetry that the structure's symmetry forbids. Where it makes a site's atoms differ, the largest is given. An NQR line leaves out the hyperfine field of that order, which would split it.", "The remaining notes are on the crystal's structure and ground state.", "In our tests on oxides, the gap in r²SCAN with a U missed measured ones by 0.5 eV on average, and was about as often too wide as too narrow.", "r²SCAN+U can choose the wrong magnetic order, or give one to a crystal that really has none."], "caution": "Some of these results are doubtful; see the notes after them.", "values": {"sites": {"Na1": {"Vzz_1e21_V_per_m2": -1.43, "asymmetry": 0.28, "Vzz_axis": "at 44° to its shortest bond (to O)", "isotope": "23Na", "quadrupole_coupling_size_MHz": 3.61, "highest_NQR_line_MHz": 1.83}, "Na2": {"Vzz_1e21_V_per_m2": -1.65, "asymmetry": 0.03, "Vzz_axis": "at 40° to its shortest bond (to O)", "isotope": "23Na", "quadrupole_coupling_size_MHz": 4.15, "highest_NQR_line_MHz": 2.07}, "Co1": {"Vzz_1e21_V_per_m2": -0.94, "asymmetry": 0.92, "isotope": "59Co", "quadrupole_coupling_size_MHz": 9.5, "highest_NQR_line_MHz": 1.85}, "Co2": {"Vzz_1e21_V_per_m2": -0.9, "asymmetry": 0.62, "isotope": "59Co", "quadrupole_coupling_size_MHz": 9.1, "highest_NQR_line_MHz": 1.87}, "Co3": {"Vzz_1e21_V_per_m2": 14.8, "asymmetry": 0.17, "isotope": "59Co", "quadrupole_coupling_size_MHz": 150, "highest_NQR_line_MHz": 32.1}, "O1": {"Vzz_1e21_V_per_m2": -3.78, "asymmetry": 0.65, "isotope": "17O", "quadrupole_coupling_size_MHz": 2.34, "highest_NQR_line_MHz": 0.656}, "O2": {"Vzz_1e21_V_per_m2": -4.04, "asymmetry": 0.63, "isotope": "17O", "quadrupole_coupling_size_MHz": 2.5, "highest_NQR_line_MHz": 0.703}, "O3": {"Vzz_1e21_V_per_m2": 3.44, "asymmetry": 0.71, "isotope": "17O", "quadrupole_coupling_size_MHz": 2.13, "highest_NQR_line_MHz": 0.591}, "O4": {"Vzz_1e21_V_per_m2": 3.36, "asymmetry": 0.79, "isotope": "17O", "quadrupole_coupling_size_MHz": 2.08, "highest_NQR_line_MHz": 0.57}, "O5": {"Vzz_1e21_V_per_m2": 3.75, "asymmetry": 0.73, "isotope": "17O", "quadrupole_coupling_size_MHz": 2.32, "highest_NQR_line_MHz": 0.642}, "O6": {"Vzz_1e21_V_per_m2": 4.0, "asymmetry": 0.59, "isotope": "17O", "quadrupole_coupling_size_MHz": 2.48, "highest_NQR_line_MHz": 0.702}}}, "structure": {"cell": {"a": 4.861, "b": 14.138, "c": 5.689, "beta": 106.82}, "sites": [["Na", "2a", 0, 0, 0], ["Na", "4b", 0.0148, 0.1997, 1.0006], ["Co", "2a", 0.8468, 0, 0.4894], ["Co", "4b", 0.3467, 0.3, 0.4918], ["Co", "4b", 0.3508, 0.1003, 0.5024], ["O", "2a", 0.2404, 0, 0.6729], ["O", "2a", 0.4477, 0, 0.323], ["O", "4b", 0.2426, 0.2007, 0.6765], ["O", "4b", 0.2442, 0.4001, 0.6744], ["O", "4b", 0.4487, 0.1985, 0.3138], ["O", "4b", 0.4629, 0.3994, 0.3143]], "relaxed_in": "r²SCAN+U (U = 2.3 eV on Co)", "starting_structure": "a calculated one from the Materials Project"}, "ground_state": {"method": "r²SCAN+U", "program": "dft", "energy_above_hull_meV_per_atom": 18, "magnetic_order": "antiferromagnetic"}, "notes_on_the_results": {"notes": ["Where the asymmetry is near 1, Vzz's sign and axis say little.", "The remaining notes are on the crystal's structure and ground state.", "Another structure of this formula, one built by analogy with a form of Na₃Ni₅O₁₀, in space group P-1, lies 9 meV per atom below the crystal.", "The electrons with a U may settle in several states, and this is the lowest that a search found in this cell."]}, "run_times": {"this_property": ["r²SCAN+U single point with electric field gradients (36 atoms, 120 k-points, spin-polarised): 16 min on 16 vCPUs (Intel Xeon)."]}}